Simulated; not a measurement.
{"formula": "AgIr2O6", "space_group": "P-31m", "property": "orbital make-up of the electronic states", "method": {"name": "r²SCAN, with Löwdin's projections of the states", "program": "our DFT code", "known_error": "In our tests on 61 crystals, our DFT code and VASP agreed within 0.05 eV on a centre and 1 point on a share nine times in ten, but another choice of orbitals often changes a share by 10 to 60% of itself, and typically moves a centre by 0.1 eV, or by 0.3 for an early metal's d and 0.7 for a metal's p."}, "notes": ["Our DFT code projects the states on free atoms' orbitals, made orthogonal by Löwdin's method, and our own script averages over energy, so counts and shares are approximate.", "A shell's centre is the mean energy of the middle 80% of its filled states, over all its element's atoms, and its marks are the means around their 10% and 90% points. Its count includes its share of the bonds, so a formally empty shell has one too.", "What a shell has below the lowest energy that is counted, as in the 2s bands of N, O and F, is left out, so its count can be short.", "Energies are from the Fermi level, and states are counted down to −12 eV. A shell may have gaps between its marks, so its centre is a mean and needn't be a level. Weight in a distant band can pull a mark far out, and the centre too.", "Densities of states are of both spins, and are converged to about 5%, except beside narrow peaks and in dips. Those at the Fermi level are averaged over about 0.1 eV, so beside a steep edge they take in its tail.", "The rest of the states lies in shells that aren't named, such as most elements' outer s, or in no orbital, as between the atoms. Most metals' empty p shells aren't projected on, so their neighbours' counts and shares take in part of that weight.", "These states are calculated without spin–orbit coupling, which would split Ir 5d.", "The remaining notes are on the crystal's structure and ground state.", "Without a U, r²SCAN can turn an insulating oxide or halide with moments into a metal.", "The magnetic orders were compared without spin–orbit coupling, which is strong on Ir, and can change which is lowest.", "r²SCAN can give a metal moments that are too large, or that the real one lacks, and can choose the wrong order."], "caution": "The crystal's structure or ground state is in some doubt; see the notes after the results.", "structure": {"cell": {"a": 5.226, "c": 4.605}, "sites": [["Ag", "1a", 0, 0, 0], ["Ir", "2d", "1/3", "2/3", 0.5], ["O", "6k", 0.3734, 0, 0.2745]], "relaxed_in": "r²SCAN", "starting_structure": "a calculated one from the Alexandria database"}, "values": {"filled_shells": {"Ag 4d": {"electrons_per_atom": 9.6, "centre_eV": -2.72, "lower_mark_eV": -4.7, "upper_mark_eV": -1.2}, "Ir 5d": {"electrons_per_atom": 6.4, "centre_eV": -4.45, "lower_mark_eV": -7.7, "upper_mark_eV": -0.5}, "O 2p": {"electrons_per_atom": 4.8, "centre_eV": -4.45, "lower_mark_eV": -7.5, "upper_mark_eV": -1.2}}, "states_at_the_fermi_level_per_eV_per_atom": 0.45, "mean_states_per_eV_per_atom_in_ranges_from_the_fermi_level": {"−1.5 to 0 eV": 0.61, "−0.3 to 0 eV": 0.6, "0 to 0.3 eV": 0.38, "0 to 1.5 eV": 0.37}, "shares_at_the_fermi_level_percent": {"O 2p": 45, "Ir 5d": 42, "Ag 4d": 9, "the rest": 4}, "states_at_the_fermi_level_per_eV_per_atom_of_its_element": {"Ag 4d": 0.38, "Ir 5d": 0.86, "O 2p": 0.3}}, "ground_state": {"method": "r²SCAN", "program": "our DFT code", "energy_above_hull_meV_per_atom": 54, "magnetic_order": "antiferromagnetic"}, "notes_on_the_results": {"notes": ["Within 1.5 eV of the Fermi level the density of states, per eV and atom and averaged over about 0.1 eV, is highest (0.77) at +0.60 eV. It stays above half of that from +0.28 to +1.03 eV. Within 1.5 eV of the Fermi level it is lowest (0.000) at the upper end of that range.", "The remaining notes are on the crystal's structure and ground state.", "In its magnetic order, a distortion strains the crystal by up to 1.2% and shifts atoms by up to 0.01 Å, which is averaged out in the structure that is given.", "Spin–orbit coupling takes the ground state's largest spin moment from 0.53 to 0.37 μB."]}, "run_times": {"this_property": ["Our DFT code, r²SCAN single point with density of states (18 atoms, 224 k-points, 1,456-point k-mesh for the density of states, spin-polarised): 71 s on 16 vCPUs (AMD EPYC)."]}}